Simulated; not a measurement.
{"formula": "Sr2ErBiO6", "space_group": "P2_1/c", "property": "band gap", "method": {"name": "HSE06, without phonons or spin–orbit coupling, but for the values that name the coupling", "program": "our DFT code", "known_error": "In our tests on six semiconductors with 4f electrons in the core, HSE06's gap was narrower than the measured one, mostly an edge of absorption, by 0.35 eV on average and by up to 0.6."}, "notes": ["Real 4f levels can lie within the gap, and absorb light below it.", "Coordinates of k are in the reciprocal axes of the conventional cell.", "The remaining notes are on the crystal's structure and ground state.", "Er is calculated as trivalent, with its 4f electrons held in the core, so their moment and levels are left out. Its PAW file is pslibrary's, regenerated with an added f projector that was set by agreement with VASP.", "The ground state's values with spin–orbit coupling are our DFT code's without it, plus the changes that VASP finds in r²SCAN, since our DFT code can't add it with our PAW files that hold 4f electrons in the core."], "structure": {"cell": {"a": 5.873, "b": 5.973, "c": 10.203, "beta": 125.03}, "sites": [["Sr", "4e", 0.2602, 0.0412, 0.75], ["Er", "2a", 0, 0, 0], ["Bi", "2d", 0.5, 0, 0.5], ["O", "4e", 0.1692, 0.0286, 0.2569], ["O", "4e", 0.2599, 0.7026, 0.0456], ["O", "4e", 0.3478, 0.2146, 0.0474]], "relaxed_in": "r²SCAN", "starting_structure": "a calculated one from the Materials Project"}, "values": {"band_gap_eV": 3.79, "gap_type": "indirect", "valence_top_at": "zone-boundary point k = (0.5, 0, 0)", "conduction_bottom_at": "Γ", "least_direct_gap_eV": 4.02, "least_direct_gap_at": "zone-boundary point k = (0.5, 0.5, −0.5)", "band_gap_with_spin_orbit_eV": 3.8, "least_direct_gap_with_spin_orbit_eV": 4.04}, "ground_state": {"method": "r²SCAN", "program": "our DFT code", "energy_above_hull_meV_per_atom": 0, "band_gap_eV": 2.79, "band_gap_with_spin_orbit_eV": 2.8, "magnetic_order_without_4f_moments": "none"}, "notes_on_the_results": {"notes": ["The gap with spin–orbit coupling is HSE06's, plus the 0.01 eV that the coupling adds to the gap in VASP's r²SCAN on this structure. That is only an estimate. The least direct gap with it is estimated in the same way. The coupling can't be added in our DFT code, since our PAW files with 4f electrons in the core are only scalar-relativistic."]}, "run_times": {"this_property": ["Our DFT code, HSE06 single point with band energies (20 atoms, 36 k-points, bands at 9 k-points): 4.7 min on 16 vCPUs (Intel Xeon)."]}}